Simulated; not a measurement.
{"series": "Guests put into the same voids of amorphous NbN, in which only the guest changes", "guest": "Mg", "host": "amorphous NbN", "what": "One extra Mg atom, put in turn into each cell's roomiest void and the roomiest that lies 4.5 Å or more from that, and the lowest way that was found out of the place in which it comes to rest. That can be the site of a host atom, which it has pushed away. These are single hops, often uphill or with neighbours moving too, and not a path across the film.", "method": "Plane-wave PAW DFT in our DFT code, in neutral cells at the host's own lattice, with a Gaussian smearing of 0.1 eV and no vibrational terms. r²SCAN relaxed the atoms to about 0.025 eV/Å, and ran climbing-image elastic bands to 0.06, at the one k-point (¼, ¼, ¼) and without the program's default test that a top has only one unstable direction. Its energies are single points with a search for lower electronic states, on a shifted 2×2×2 mesh, with a smooth cutoff centred on 510 eV, and are extrapolated to no smearing. PBEsol and RPBE have the same structures, scaled to the host's volume in that functional, with no relaxation or search of their own, so a very low barrier can come out negative. They start from r²SCAN's state, or for a foreign guest from V to Ni afresh, with a moment on it.", "search": "The learned potential PET-MAD-S 1.6 let the guest fall, up to six times, to any lower state that it found within 2 Å or behind a barrier under 0.3 eV. It then pulled it in up to 16 directions until it rested in a well 2 Å or more away, and relaxed up to six of those paths. r²SCAN ran up to four of the lowest. From r²SCAN's start, another learned potential then made bands to up to 32 points around the guest, and r²SCAN ran up to three of the lowest. Where r²SCAN met a lower start, both searches proposed again from there, for up to six rounds in all. r²SCAN's lowest band from the last start that moves the guest 1.8 Å or more is given, with any that ends in a well preferred.", "definitions": "The solution energy is the cell's with the guest, less the host's and that of an atom of the guest's element. Where the host relaxed to a lower state once the guest was taken out, that state is the reference (host_settled_by_eV). The barrier is the path's top over its start, and the top over the element is the sum of those two. Any settling of the glass along the path counts in its top and end. Where the guest's resting place includes the chief moves of a still lower state, which the same cell reached once a guest was taken out in another run, that one is the reference (host_settled_in_another_run_by_eV). An element's reference is its crystal, relaxed in each functional: hexagonal close-packed Mg. A rate is (kT/h) exp(−barrier/kT), with that prefactor assumed, for a guest that is already at the start. It ignores the hop back, and so is no rate of diffusion. Neighbours lie within 0.45 Å of the sum of the two covalent radii. Charges and volumes are Bader's, and are null where the program warned of unstable basins at or beside the guest, and for Be, whose charges proved erratic. Moments are Hirshfeld's, and in a host that is otherwise no magnet a small one on the cell alone may be an artefact. atoms_near lists those within 3.6 Å of the guest, by their x, y and z from it in Å. band is at the one k-point, and gives each image's distance of the guest from its start in Å, and its energy in eV. Of the other bands, an unfinished one was usually stopped as too high, so its top is no saddle, and one to no well ends under 0.05 eV below its top. band's_warnings are the program's own codes. estimated_change_at_a_relaxed_volume_eV comes from the pressures and the bulk modulus, and isn't included in any value.", "lab_check": "This missed its check. It rests on three loose measurements of Cu's activation energy, with a mark of 25% on average. The last probably includes the energy of solution, and our mean top over the element is 58% under it. We found no value that we could use for amorphous Ta–N, Ta–Si–N, Ti–Si–N, W–N or a carbide. In 32 scored cases in metallic glasses the same barrier was on average 53% off, and too low in all. So these single hops' barriers and rates shouldn't be taken for those of long-range diffusion. No solution energy was checked.", "known_errors": "Sites differ, so in nitrides and carbides a case's mean solution energy has a standard error of about 0.24 eV (34% of its typical size), and its mean barrier one of 0.23 eV (18%). In other hosts those are 0.16 eV (26%) and 0.18 eV (16%). A missed path leaves a barrier too high, and a missed site leaves a solution energy too high and usually its barrier too low. A settling of the glass that no run exposed counts as binding, and leaves a solution energy too low. The later rounds of the search lowered the first round's top by over 0.1 eV in 161 of 791 voids. In 5% of hops the motion across the top is chiefly the host's, so the barrier of the guest's own step may differ. In 15 cases, a search twice as hard from another seed moved 90 solution energies by a mean of 0.24 eV (31% of their mean size): 22 down and 14 up by over 0.1 eV, and at worst by 2.0. It moved 88 barriers by a mean of 0.29 eV (22% of their mean size): 22 down and 24 up by over 0.1 eV, and at worst by 2.5. It moved those 15 cases' mean barriers by a mean of 0.16 eV (12% of their mean size). Going from the one k-point to the mesh moved 1309 barriers of voids and vacancies by a mean of 0.05 eV (5% of their mean size), and a 3×3×3 mesh then moved 16 voids' barriers by a mean of 0.02 eV (1% of their mean size). VASP's r²SCAN, on the same structures, differed from 23 barriers by a mean of 0.005 eV (0.5% of their mean size). The test of a top's order left 13 voids' barriers unchanged, 12 of them in metallic glasses. Three more, in trial cells of nitrides, gave no comparison, as the repeat found a lower start. No larger cell was tried.", "the_host": {"cells": "3 periodic cells with no surface, chosen from four or five for a low energy and no strong Bragg peak, though so small a cell can be partly ordered or demixed. Learned potentials quenched them from the melt (NEP89, under 1 GPa, at about 100 K/ps; PET-MAD-S 1.6 at about 200 K/ps), with springs to keep hot anions from pairing. The learned PET-MAD-S 1.6 annealed each briefly and kept whichever of 500 or more local disturbances, swaps of unlike atoms among them, lowered it, and r²SCAN relaxed it to about zero stress. Such a glass can still settle further, and a deposited film can be more porous, less pure or crystalline.", "atoms_in_a_cell": {"N": 56, "Nb": 56}, "in_r²SCAN_without_spin": {"density_g_cm3": 7.47, "one_cell's_rough_bulk_modulus_GPa": 240, "states_at_the_Fermi_level_per_eV_and_atom": 0.36, "mean_Bader_charges_e": {"N": -1.64, "Nb": 1.64}}}, "over_the_voids": {"solution_energy_eV": {"count": 6, "mean": {"PBEsol": 0.07, "RPBE": 0.28}, "r²SCAN's_range": [-0.91], "r²SCAN's_standard_error": 0.21, "methods'_agreement_beyond_0.05_eV": {"on_each_member's_sign": {"agree": 5, "disagree": 1}, "on_each_pair's_order": {"agree": 11, "disagree": 2, "too_close_to_tell": 2}}}, "barrier_eV": {"count": 6, "mean": {"r²SCAN": 1.51, "PBEsol": 1.36, "RPBE": 1.37}, "r²SCAN's_range": [1.19], "methods'_agreement_beyond_0.05_eV": {"on_each_member's_sign": {"agree": 6, "disagree": 0}, "on_each_pair's_order": {"agree": 11, "disagree": 2, "too_close_to_tell": 2}}}, "top_over_the_element_eV": {"count": 6, "mean": {"r²SCAN": 1.6, "PBEsol": 1.43, "RPBE": 1.65}, "r²SCAN's_range": [0.61], "r²SCAN's_standard_error": 0.22, "methods'_agreement_beyond_0.05_eV": {"on_each_member's_sign": {"agree": 6, "disagree": 0}, "on_each_pair's_order": {"agree": 10, "disagree": 4, "too_close_to_tell": 1}}}}, "voids": [{"cell": 1, "solution_energy_eV": {"r²SCAN": 0.14}, "barrier_eV": {"r²SCAN": 1.44, "PBEsol": 1.37, "RPBE": 1.37}, "top_over_the_element_eV": {"r²SCAN": 1.58, "PBEsol": 1.46}, "end_over_start_eV": {"r²SCAN": 1.35, "PBEsol": 1.23, "RPBE": 1.26}, "log10_of_the_hop's_rate_per_s": {"100 °C": {"r²SCAN": -6.5, "PBEsol": -5.5, "RPBE": -5.7, "spread": 1.0}, "400 °C": {"r²SCAN": 2.4, "PBEsol": 2.9, "RPBE": 2.9, "spread": 0.5}}, "in_r²SCAN": {"start's_distance_from_the_void_Å": 0.4, "at_the_start": {"neighbours": {"N": {"count": 4, "shortest_Å": 1.99, "mean_Å": 2.09}, "Nb": {"count": 10, "shortest_Å": 2.78, "mean_Å": 2.96}}, "charge_e": 1.66, "volume_Å³": 4.5, "moment_μB": 0.0}, "host_atoms_displaced_over_1_Å_at_the_start": {}, "rise_in_the_cell's_pressure_on_insertion_GPa": 1.07, "estimated_change_at_a_relaxed_volume_eV": {"solution_energy": -0.02, "barrier": -0.03}, "at_the_top": {"neighbours": {"N": {"count": 4, "shortest_Å": 1.94, "mean_Å": 2.09}, "Nb": {"count": 8, "shortest_Å": 2.69, "mean_Å": 3.1}}, "charge_e": 1.68, "volume_Å³": 4.9, "moment_μB": 0.0}, "moving_most_across_the_top": "the guest", "at_the_end": {"neighbours": {"N": {"count": 4, "shortest_Å": 1.94, "mean_Å": 2.06}, "Nb": {"count": 8, "shortest_Å": 2.58, "mean_Å": 3.02}}, "charge_e": 1.68, "volume_Å³": 4.7, "moment_μB": 0.0}, "jump_Å": 2.19, "neighbours_left_behind": 8, "other_atoms_that_moved_over_1_Å": ["Nb 1.8", "N 1.4"], "band": [[0.0, 0.0], [0.1, 0.21], [0.3, 0.67], [0.4, 1.07], [0.6, 1.03], [1.0, 1.16], [1.6, 1.49], [2.2, 1.39]], "other_bands'_tops_eV": ["3.46", "3.61 (unfinished)", "4.68 (unfinished)", "4.98 (unfinished)"], "moved_with_spin": false, "rise_in_the_cell's_pressure_from_start_to_top_GPa": 0.68}}, {"cell": 1, "solution_energy_eV": {"PBEsol": -0.07, "RPBE": 0.27}, "barrier_eV": {"PBEsol": 1.73, "RPBE": 1.48}, "top_over_the_element_eV": {"PBEsol": 1.66, "RPBE": 1.75}, "end_over_start_eV": {"PBEsol": -0.37, "RPBE": -0.38}, "log10_of_the_hop's_rate_per_s": {"100 °C": {"r²SCAN": -11.6, "PBEsol": -10.4, "RPBE": -7.1, "spread": 4.5}, "400 °C": {"r²SCAN": -0.4, "PBEsol": 0.2, "RPBE": 2.0, "spread": 2.4}}, "in_r²SCAN": {"start's_distance_from_the_void_Å": 0.4, "at_the_start": {"neighbours": {"N": {"count": 5, "shortest_Å": 1.96, "mean_Å": 2.17}, "Nb": {"count": 10, "shortest_Å": 2.74, "mean_Å": 2.98}}, "charge_e": 1.67, "volume_Å³": 4.4, "moment_μB": 0.0}, "host_atoms_displaced_over_1_Å_at_the_start": {}, "rise_in_the_cell's_pressure_on_insertion_GPa": 1.62, "estimated_change_at_a_relaxed_volume_eV": {"solution_energy": -0.05, "barrier": -0.11}, "at_the_top": {"neighbours": {"N": {"count": 4, "shortest_Å": 1.94, "mean_Å": 2.05}, "Nb": {"count": 6, "shortest_Å": 2.57, "mean_Å": 2.93}}, "charge_e": 1.67, "volume_Å³": 4.9, "moment_μB": 0.0}, "moving_most_across_the_top": "the guest", "at_the_end": {"neighbours": {"N": {"count": 7, "shortest_Å": 2.11, "mean_Å": 2.3}, "Nb": {"count": 10, "shortest_Å": 2.89, "mean_Å": 3.13}}, "charge_e": 1.72, "volume_Å³": 4.7, "moment_μB": 0.0}, "jump_Å": 3.15, "neighbours_left_behind": 8, "other_atoms_that_moved_over_1_Å": ["Nb 2.7"], "band": [[0.0, 0.0], [0.1, 0.73], [0.1, 1.58], [0.2, 1.5], [0.1, 1.0], [0.2, 1.36], [0.2, 1.59], [1.2, 1.91], [2.5, 0.63], [3.1, 0.2], [3.1, -0.3]], "other_bands'_tops_eV": ["3.43", "4.11 (unfinished)", "4.12 (unfinished)", "5.02 (unfinished)"], "moved_with_spin": false, "rise_in_the_cell's_pressure_from_start_to_top_GPa": 1.35}}, {"cell": 2, "solution_energy_eV": {"r²SCAN": -0.91, "PBEsol": -1.0, "RPBE": -0.65}, "barrier_eV": {"r²SCAN": 1.52, "PBEsol": 1.17, "RPBE": 1.38}, "top_over_the_element_eV": {"r²SCAN": 0.61, "PBEsol": 0.17, "RPBE": 0.72}, "end_over_start_eV": {"PBEsol": 1.05, "RPBE": 1.19}, "log10_of_the_hop's_rate_per_s": {"100 °C": {"r²SCAN": -7.7, "PBEsol": -2.9, "RPBE": -5.7, "spread": 4.8}, "400 °C": {"r²SCAN": 1.8, "PBEsol": 4.4, "RPBE": 2.8, "spread": 2.6}}, "host_settled_in_another_run_by_eV": {"r²SCAN": 0.34}, "in_r²SCAN": {"start's_distance_from_the_void_Å": 0.6, "at_the_start": {"neighbours": {"N": {"count": 5, "shortest_Å": 2.15, "mean_Å": 2.25}, "Nb": {"count": 9, "shortest_Å": 3.04, "mean_Å": 3.26}}, "charge_e": 1.73, "volume_Å³": 5.3, "moment_μB": 0.0}, "host_atoms_displaced_over_1_Å_at_the_start": {"Nb": 2}, "rise_in_the_cell's_pressure_on_insertion_GPa": 1.42, "estimated_change_at_a_relaxed_volume_eV": {"solution_energy": -0.05, "barrier": 0.01}, "at_the_top": {"neighbours": {"N": {"count": 3, "shortest_Å": 1.96, "mean_Å": 2.11}, "Nb": {"count": 7, "shortest_Å": 2.81, "mean_Å": 3.16}}, "charge_e": 1.67, "volume_Å³": 5.8, "moment_μB": 0.0, "atoms_near": "N -1.60 -0.54 0.99; N 1.64 0.75 -0.85; N -1.32 1.33 -1.45; Nb 0.37 1.04 -2.59; N 1.58 -1.13 2.06; Nb 2.68 0.24 0.86; Nb -2.56 -0.92 -0.80; N 1.65 1.68 2.07; Nb 0.54 -2.52 -2.00; N -1.96 2.35 1.45; Nb 0.82 0.30 3.29; Nb 2.17 -2.61 0.78; Nb 2.80 -0.65 -1.98; N -1.54 -2.72 -1.56; N -0.27 -3.07 1.78; Nb -1.79 -1.78 2.53"}, "moving_most_across_the_top": "the guest", "at_the_end": {"neighbours": {"N": {"count": 3, "shortest_Å": 1.99, "mean_Å": 2.16}, "Nb": {"count": 9, "shortest_Å": 2.76, "mean_Å": 3.12}}, "charge_e": 1.63, "volume_Å³": 5.6, "moment_μB": 0.0}, "jump_Å": 1.95, "neighbours_left_behind": 7, "other_atoms_that_moved_over_1_Å": ["Nb 1.2"], "band": [[0.0, 0.0], [0.0, 0.12], [0.0, 0.42], [0.0, 0.55], [0.0, 0.53], [0.1, 0.51], [0.2, 0.61], [0.7, 1.14], [1.3, 1.46], [1.8, 1.36], [1.9, 1.3]], "other_bands'_tops_eV": ["1.46", "1.54", "1.94 (unfinished)", "3.22 (unfinished)"], "moved_with_spin": false, "rise_in_the_cell's_pressure_from_start_to_top_GPa": -0.22}}, {"cell": 2, "barrier_eV": {"PBEsol": 1.66, "RPBE": 1.6}, "end_over_start_eV": {"r²SCAN": 0.83, "PBEsol": 0.79, "RPBE": 0.71}, "log10_of_the_hop's_rate_per_s": {"100 °C": {"r²SCAN": -10.0, "PBEsol": -9.5, "RPBE": -8.7, "spread": 1.3}, "400 °C": {"r²SCAN": 0.5, "PBEsol": 0.7, "RPBE": 1.2, "spread": 0.7}}, "host_settled_in_another_run_by_eV": {"r²SCAN": 0.34}, "in_r²SCAN": {"start's_distance_from_the_void_Å": 0.5, "at_the_start": {"neighbours": {"N": {"count": 4, "shortest_Å": 2.06, "mean_Å": 2.11}, "Nb": {"count": 8, "shortest_Å": 2.71, "mean_Å": 2.95}}, "charge_e": 1.65, "volume_Å³": 4.7, "moment_μB": 0.0}, "host_atoms_displaced_over_1_Å_at_the_start": {"N": 2}, "rise_in_the_cell's_pressure_on_insertion_GPa": 2.67, "estimated_change_at_a_relaxed_volume_eV": {"solution_energy": -0.16, "barrier": -0.02}, "at_the_top": {"neighbours": {"N": {"count": 2, "shortest_Å": 2.1, "mean_Å": 2.14}, "Nb": {"count": 6, "shortest_Å": 2.56, "mean_Å": 2.77}}, "charge_e": 1.58, "volume_Å³": 5.5, "moment_μB": 0.0}, "moving_most_across_the_top": "the guest", "at_the_end": {"neighbours": {"N": {"count": 4, "shortest_Å": 2.06, "mean_Å": 2.17}, "Nb": {"count": 9, "shortest_Å": 2.77, "mean_Å": 2.99}}, "charge_e": 1.66, "volume_Å³": 4.9, "moment_μB": 0.0}, "jump_Å": 2.56, "neighbours_left_behind": 6, "other_atoms_that_moved_over_1_Å": ["Nb 1.0"], "band": [[0.0, 0.0], [0.6, 0.72], [1.6, 1.66], [2.4, 1.22], [2.6, 0.85], [2.6, 0.63], [2.6, 0.92]], "band's_warnings": ["neb_end_point"], "other_bands'_tops_eV": ["1.66", "1.66", "1.89 (unfinished)", "2.16 (unfinished)", "3.61 (unfinished)"], "moved_with_spin": false, "rise_in_the_cell's_pressure_from_start_to_top_GPa": 0.16}}, {"cell": 3, "end_over_start_eV": {"PBEsol": 1.19, "RPBE": 1.0}, "log10_of_the_hop's_rate_per_s": {"100 °C": {"r²SCAN": -6.0, "PBEsol": -3.4, "RPBE": -4.1, "spread": 2.6}, "400 °C": {"r²SCAN": 2.7, "PBEsol": 4.1, "RPBE": 3.7, "spread": 1.4}}, "in_r²SCAN": {"start's_distance_from_the_void_Å": 0.4, "at_the_start": {"neighbours": {"N": {"count": 6, "shortest_Å": 2.12, "mean_Å": 2.25}, "Nb": {"count": 7, "shortest_Å": 2.74, "mean_Å": 2.92}}, "charge_e": 1.7, "volume_Å³": 4.7, "moment_μB": 0.0}, "host_atoms_displaced_over_1_Å_at_the_start": {}, "rise_in_the_cell's_pressure_on_insertion_GPa": 1.14, "estimated_change_at_a_relaxed_volume_eV": {"solution_energy": -0.03, "barrier": -0.02}, "at_the_top": {"neighbours": {"N": {"count": 4, "shortest_Å": 1.98, "mean_Å": 2.11}, "Nb": {"count": 8, "shortest_Å": 2.65, "mean_Å": 3.03}}, "charge_e": 1.66, "volume_Å³": 5.1, "moment_μB": 0.0}, "moving_most_across_the_top": "the guest", "at_the_end": {"neighbours": {"N": {"count": 5, "shortest_Å": 1.98, "mean_Å": 2.13}, "Nb": {"count": 7, "shortest_Å": 2.58, "mean_Å": 2.86}}, "charge_e": 1.68, "volume_Å³": 4.5, "moment_μB": 0.0}, "jump_Å": 2.75, "neighbours_left_behind": 9, "other_atoms_that_moved_over_1_Å": [], "band": [[0.0, 0.0], [0.0, 0.2], [0.3, 0.52], [0.6, 0.6], [1.2, 1.2], [1.9, 1.51], [2.4, 1.4], [2.8, 1.22]], "other_bands'_tops_eV": ["1.53", "2.35 (unfinished)", "2.51 (unfinished)", "2.71 (unfinished)"], "moved_with_spin": false, "rise_in_the_cell's_pressure_from_start_to_top_GPa": 0.38}}, {"cell": 3, "doubts": ["Some of these results are doubtful; see the notes after them."], "solution_energy_eV": {"r²SCAN": 0.27, "PBEsol": 0.65, "RPBE": 0.47}, "barrier_eV": {"r²SCAN": 1.19, "PBEsol": 1.02, "RPBE": 1.12}, "top_over_the_element_eV": {"r²SCAN": 1.47, "PBEsol": 1.67, "RPBE": 1.6}, "end_over_start_eV": {"r²SCAN": 0.89, "RPBE": 0.89}, "log10_of_the_hop's_rate_per_s": {"100 °C": {"r²SCAN": -3.2, "PBEsol": -0.9, "RPBE": -2.3, "spread": 2.3}, "400 °C": {"r²SCAN": 4.2, "PBEsol": 5.5, "RPBE": 4.7, "spread": 1.3}}, "host_settled_by_eV": {"r²SCAN": 0.37}, "in_r²SCAN": {"start's_distance_from_the_void_Å": 2.7, "at_the_start": {"neighbours": {"N": {"count": 5, "shortest_Å": 2.05, "mean_Å": 2.07}, "Nb": {"count": 8, "shortest_Å": 2.61, "mean_Å": 3.13}}, "charge_e": 1.7, "volume_Å³": 4.5, "moment_μB": 0.0}, "host_atoms_displaced_over_1_Å_at_the_start": {"N": 1, "Nb": 2}, "rise_in_the_cell's_pressure_on_insertion_GPa": 3.03, "estimated_change_at_a_relaxed_volume_eV": {"solution_energy": -0.32, "barrier": 0.08}, "at_the_top": {"neighbours": {"N": {"count": 3, "shortest_Å": 1.97, "mean_Å": 2.03}, "Nb": {"count": 8, "shortest_Å": 2.59, "mean_Å": 3.0}}, "charge_e": 1.63, "volume_Å³": 5.0, "moment_μB": 0.0}, "moving_most_across_the_top": "the guest", "at_the_end": {"neighbours": {"N": {"count": 3, "shortest_Å": 1.93, "mean_Å": 2.08}, "Nb": {"count": 9, "shortest_Å": 2.65, "mean_Å": 2.9}}, "charge_e": 1.61, "volume_Å³": 4.8, "moment_μB": 0.0}, "jump_Å": 2.24, "neighbours_left_behind": 8, "other_atoms_that_moved_over_1_Å": [], "band": [[0.0, 0.0], [0.0, 0.03], [0.1, 0.14], [0.6, 0.66], [1.0, 1.08], [1.5, 1.17], [1.7, 1.1], [2.0, 0.87], [2.2, 0.83]], "other_bands'_tops_eV": ["1.82", "1.86", "2.67 (unfinished)", "2.71 (unfinished)"], "moved_with_spin": false, "rise_in_the_cell's_pressure_from_start_to_top_GPa": -0.51}, "notes_on_the_results": {"doubts": ["The host settled by 0.4 eV around this guest, so its cell is no longer quite the one that other guests met."]}}], "run_times": ["a search for paths on the learned potential PET-MAD-S 1.6 (113 atoms): 3,224 s on 16 vCPUs (AMD EPYC).", "r²SCAN relaxations and elastic bands in our DFT code, for a guest in a void, 22 runs (113 atoms): 19 to 142 s each on one H100.", "searches for saddles and their ends with a learned potential, and not DFT, 11 runs (113 atoms): 41 to 143 s each on one shared H100.", "searches for lower electronic states, and single points in r²SCAN, PBEsol and RPBE, in our DFT code, 7 runs (112 to 113 atoms): 29 to 92 s each on one H100.", "a search for paths on the learned potential PET-MAD-S 1.6, 5 runs (113 atoms): 1,149 to 1,792 s each on 4 vCPUs (AMD EPYC, Intel Xeon).", "r²SCAN relaxation of an element's crystal in our DFT code (2 atoms): 7 s on 8 vCPUs (AMD EPYC).", "PBEsol relaxation of an element's crystal in our DFT code (2 atoms): 6 s on 8 vCPUs (AMD EPYC).", "RPBE relaxation of an element's crystal in our DFT code (2 atoms): 7 s on 8 vCPUs (AMD EPYC).", "searches for lower electronic states, and single points in r²SCAN, PBEsol and RPBE, in our DFT code, 3 runs (112 atoms): 28 to 33 s each on one H200."]}